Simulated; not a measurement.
{"formula": "SrCaFeO4", "space_group": "I4mm", "property": "orbital make-up of the electronic states", "method": {"name": "r²SCAN+U (U = 2.5 eV on Fe), with Löwdin's projections of the states", "program": "our DFT code", "known_error": "In our tests on eleven compounds of Cr to Ni, VASP's U, which acts on other orbitals than our DFT code's, gave the d states 1 to 9 points more of the valence edge, in one made the lowest empty state another band's, and moved the d states' centre up by up to 0.4 eV and the anion's p down by up to 0.6 in the five where those were compared, while another choice of orbitals often changes a share by 10 to 60% of itself."}, "notes": ["Our DFT code projects the states on free atoms' orbitals, made orthogonal by Löwdin's method, and our own script averages over energy, so counts and shares are approximate.", "A shell's centre is the mean energy of the middle 80% of its filled states, over all its element's atoms, and its marks are the means around their 10% and 90% points. Its count includes its share of the bonds, so a formally empty shell has one too.", "What a shell has below the lowest energy that is counted, as in the 2s bands of N, O and F, is left out, so its count can be short.", "Energies are from the Fermi level, and states are counted down to −12 eV. A shell may have gaps between its marks, so its centre is a mean and needn't be a level. Weight in a distant band can pull a mark far out, and the centre too.", "The U lowers the filled states of the shell that it acts on and raises the empty ones, so these figures depend on its size.", "Densities of states are of both spins, and are converged to about 5%, except beside narrow peaks and in dips. Those at the Fermi level are averaged over about 0.1 eV, so beside a steep edge they take in its tail.", "The rest of the states lies in shells that aren't named, such as most elements' outer s, or in no orbital, as between the atoms. Most metals' empty p shells aren't projected on, so their neighbours' counts and shares take in part of that weight.", "The empty d shells of Sr and Ca are projected on for the shares, and not for the counts.", "The d shells of Sr and Ca are wide enough to take in part of the neighbours' states, so their weight at the Fermi level can be too high.", "The remaining notes are on the crystal's structure and ground state.", "r²SCAN+U can choose the wrong magnetic order, or give one to a crystal that really has none."], "caution": "The crystal's structure or ground state is in some doubt; see the notes after the results.", "values": {"filled_shells": {"Fe 3d": {"electrons_per_atom": 5.6, "centre_eV": -6.36, "lower_mark_eV": -7.8, "upper_mark_eV": -2.8}, "O 2p": {"electrons_per_atom": 5.2, "centre_eV": -2.85, "lower_mark_eV": -5.6, "upper_mark_eV": -1.3}}, "states_at_the_fermi_level_per_eV_per_atom": 0.087, "mean_states_per_eV_per_atom_in_ranges_from_the_fermi_level": {"−1.5 to 0 eV": 0.33, "−0.3 to 0 eV": 0.08, "0 to 0.3 eV": 0.1, "0 to 1.5 eV": 0.16}, "shares_at_the_fermi_level_percent": {"O 2p": 69, "Fe 3d": 23, "Sr 4d": 1, "Ca 3d": 1, "the rest": 5}, "states_at_the_fermi_level_per_eV_per_atom_of_its_element": {"Sr 4d": 0.009, "Ca 3d": 0.007, "Fe 3d": 0.14, "O 2p": 0.1}}, "structure": {"cell": {"a": 3.807, "c": 12.115}, "sites": [["Sr", "2a", 0, 0, 0], ["Ca", "2a", 0, 0, 0.2861], ["Fe", "2a", 0, 0, 0.6462], ["O", "2a", 0, 0, 0.4825], ["O", "2a", 0, 0, 0.8037], ["O", "4b", 0, 0.5, 0.1493]], "relaxed_in": "r²SCAN+U (U = 2.5 eV on Fe)", "starting_structure": "a calculated one from the Alexandria database"}, "ground_state": {"method": "r²SCAN+U", "program": "our DFT code", "energy_above_hull_meV_per_atom": 26, "magnetic_order": "ferromagnetic"}, "notes_on_the_results": {"notes": ["Within 1.5 eV of the Fermi level the density of states, per eV and atom and averaged over about 0.1 eV, is highest (1.09) at −1.35 eV. Within 1.5 eV of the Fermi level it is lowest (0.068) at −0.65 eV.", "The remaining notes are on the crystal's structure and ground state.", "The Fe ions lie on a symmetry axis and, by a rough count from the net moment, may have their d level partly filled, and no run started from a Jahn–Teller distortion that alternates from ion to ion. So r²SCAN+U could have missed a gap that needs such a distortion, or an order of the orbitals or charges.", "The electrons with a U may settle in several states, and this is the lowest that a search found in this cell.", "The crystal comes out as a metal with its U, which suits insulators: a U favours moments, and an order of charges or orbitals that would open a gap can be missed."]}, "run_times": {"this_property": ["Our DFT code, r²SCAN+U single point with density of states, 2 runs (7 atoms, 10×10×10 k-mesh, 18×18×18 k-mesh for the density of states, spin-polarised): 41 to 49 s each on 16 vCPUs (AMD EPYC).", "Of these, the runs added for the analysis of the shells (methods run: r²SCAN+U) used 13 vCPU-minutes.", "Of these, the runs added for the analysis of the Fermi level (methods run: r²SCAN+U) used 11 vCPU-minutes.", "A calculation may also rest on runs that weren't added for it."]}}